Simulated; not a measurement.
{"formula": "V5Ge3B", "space_group": "P6_3/mcm", "property": "Raman spectrum", "method": {"name": "harmonic modes at Γ, from force constants by displacements in r²SCAN", "program": "The DFT code, with our own scripts for the modes and their symmetries", "known_error": "In our tests on 8 metals, half of 23 measured Raman lines were met within 2.1%, but three were 13 to 15% off."}, "notes": ["The lines' areas aren't calculated.", "The magnetic order has less symmetry than the atoms, and the modes are averaged over its domains, so any splitting that it causes is left out.", "Scattering by magnons is left out.", "The k-points can move a metal's low modes far: in our tests a denser mesh raised one by half in one metal, and made a large imaginary one real in another."], "caution": "Some of these results are doubtful; see the notes after them.", "values": {"lines_allowed_by_symmetry": 10, "strongest_line_cm-1": null, "strongest_line_percent_of_area": null, "strongest_line_efficiency_1e-9_per_cm_per_sr": null, "total_efficiency_1e-9_per_cm_per_sr": null, "lines": [{"frequency_cm-1": 157, "symmetry": "E1g", "kinetic_energy_and_motion": "Ge 79%, V 21%"}, {"frequency_cm-1": 159, "symmetry": "E2g", "kinetic_energy_and_motion": "Ge 63%, V 37%"}, {"frequency_cm-1": 211, "symmetry": "A1g", "kinetic_energy_and_motion": "Ge 92%"}, {"frequency_cm-1": 222, "symmetry": "E2g", "kinetic_energy_and_motion": "Ge 71%, V 29%"}, {"frequency_cm-1": 228, "symmetry": "E1g", "kinetic_energy_and_motion": "V 95%"}, {"frequency_cm-1": 262, "symmetry": "E2g", "kinetic_energy_and_motion": "V 100%"}, {"frequency_cm-1": 290, "symmetry": "E2g", "kinetic_energy_and_motion": "V 62%, Ge 38%"}, {"frequency_cm-1": 299, "symmetry": "E2g", "kinetic_energy_and_motion": "V 72%, Ge 28%"}, {"frequency_cm-1": 300, "symmetry": "A1g", "kinetic_energy_and_motion": "V 92%"}, {"frequency_cm-1": 326, "symmetry": "E1g", "kinetic_energy_and_motion": "V 84%, Ge 16%"}], "optical_modes_by_where_symmetry_allows_them": {"Raman": "2A1g + 3E1g + 5E2g", "infrared": "3A2u + 5E1u", "neither Raman nor infrared": "3A2g + B1g + 4B1u + 2B2g + 2B2u + 4E2u"}}, "structure": {"cell": {"a": 7.344, "c": 4.902}, "sites": [["V", "4d", "1/3", "2/3", 0], ["V", "6g", 0.2416, 0, 0.25], ["Ge", "6g", 0.5997, 0, 0.25], ["B", "2b", 0, 0, 0]], "relaxed_in": "r²SCAN", "starting_structure": "a calculated one from the Materials Project"}, "ground_state": {"method": "r²SCAN", "program": "dft", "energy_above_hull_meV_per_atom": 9, "magnetic_order": "antiferromagnetic"}, "notes_on_the_results": {"notes": ["In r²SCAN the crystal has no gap, so any laser would be in resonance.", "A separate calculation of its harmonic spectrum, by frozen waves, found no imaginary mode at its own wavevectors.", "The remaining notes are on the crystal's structure and ground state.", "DFT often gives a metal weak moments that the real one lacks, so this one's may not be real."]}, "run_times": {"this_property": ["r²SCAN finite-difference Γ-point phonons with their ground state (18 atoms, 490 k-points, spin-polarised): 80 min on 16 vCPUs (AMD EPYC)."]}}